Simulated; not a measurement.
{"property": "XPS core-level shifts at a defect", "host": "α-quartz SiO₂", "formula": "SiO2", "space_group": "P3_221", "defect": "As on a site of Si next to S on a site of O", "symbol": "As_Si–S_O(-1)", "charge": -1, "series": ["Core-level shifts of As in α-quartz SiO₂", "Core-level shifts of S in α-quartz SiO₂", "Core-level shifts of the host's atoms around a guest on a site of Si next to S on a site of O in α-quartz SiO₂"], "method": "Every value is calculated by DFT, and not measured, in the plane-wave PAW program VASP 6.6.1. The cell has 144 sites, on a lattice from r²SCAN in our DFT code, with one mean-value k-point, a cutoff of 410 eV and the PAW files As_GW, O, S_GW and Si_GW. The start is the lowest state of this charge in an earlier search of many sites, shapes and spins, in r²SCAN and HSE06. Its relaxation is in the meta-GGA r²SCAN, as a closed shell. That state's bonds, charges and core levels are used to choose at most three atoms, within 5.5 Å of the defect. On that structure, r²SCAN, the screened hybrid HSE06 and the GGA PBEsol give each one's binding energy as the difference of two total energies (ΔSCF), without and with a whole core hole. Its electron leaves the cell, the valence electrons relax, and the atoms and the other core electrons are held. The hole has no spin, and there is no spin–orbit coupling. Such an energy holds a constant of the PAW file, so only its shift is given, from a reference in the same supercell. Our own code aligns each cell with the perfect one by its far atoms' core levels, and takes out the potential of a charged defect's images, as Kumagai and Oba's point charges (Phys. Rev. B 89, 195205) in the crystal's calculated static permittivity. Bader charges are from critic2, with the smooth valence density summed in the whole density's basins, so they can differ from all-electron ones. The warm-ups start from neutral atoms' density, which in a charged cell draws a harmless warning from VASP's mixer (BRMIX).", "definitions": "A positive shift is to a higher binding energy. It's that between two peaks of one sample, with one Fermi level, in the limit of few defects. A defect that moves the Fermi level also moves all the peaks together, which isn't counted. A charged defect's own potential is counted, with no screening by free carriers or by a nearby defect of the other sign. The initial-state part is from the Kohn–Sham core level in the ground state, and the screening part is the rest, which is negative where the electrons screen the hole better than at the reference. The final state is the one that an SCF with a closed shell reached, and there are no satellites, widths or intensities. Few atoms lie beside a dilute defect, so a shift doesn't show that its peak could be seen. A small v is a vacancy.", "lab_check": "This method missed its lab check, whose mark was a mean miss of 25%. On 36 shifts of a host's atom with one or two known bonds changed, r²SCAN's mean miss was 0.63 eV, or 56% of the measured shifts' mean size (59% in HSE06 and 52% in PBEsol). Of the 34 that were measured at 0.3 eV or more, it gave 33 the right sign and 1 almost no shift, but it gave the smaller shift of Si–H in silicon the wrong sign. All are lines of O, C, Si, Ge or As, so no metal's line was checked, and none was measured at a lone defect in a bulk crystal. They are of the same bond at a surface, at an interface or in a film, where its strain, screening and charge differ. Our shift was too large in 13 of the 14 where our defect was charged (mostly O–H), and too small in 15 of the 22 where it was neutral. On 6 shifts between two forms of a guest, mostly in heavily doped or implanted samples, r²SCAN's mean miss was 2.55 eV (89%), with every sign right. Most of that miss is from two shifts in SiO₂ between forms of opposite charge, which it made about 2.5 times too large.", "known_error": "In our tests in r²SCAN, a cell about twice as large moved 35 shifts at 16 charged defects by a mean 0.02 eV (1.5% of their mean size) and at most 0.08, and 12 shifts at 6 neutral ones by a mean 0.04 eV (6%) and at most 0.15, at a deep defect in silicon. A cutoff of 600 eV with harder PAW files for the light elements moved 20 shifts by a mean 0.01 eV (0.7%). Like atoms' core levels in the perfect cells differ by up to 0.04 eV, and mostly by under 0.01, so a shift of under 0.1 eV means little. Searching 61 defects again, with three times the random moves, found a lower state at 7 of their 183 stable charges (4%).", "notes": ["This PAW file for As freezes the shallow 3d shell that holds the hole, which can put its shifts off, above all beside O or F. ", "In our tests on a few gas molecules, the frozen core of this PAW file for S made S 2p shifts about 6% larger than all-electron ΔSCF's in PySCF.", "In our tests on a few gas molecules, the frozen core of this PAW file for Si made Si 2p shifts about 10% larger than all-electron ΔSCF's in PySCF with bonds to F or Cl, and about 20% with bonds to O."], "lines": [{"line": "As 3d", "atom": "As1", "which": "the defect's own As", "neighbours_in_r²SCAN": "3 O at 1.82 to 1.99 Å and 1 S at 2.28 Å", "Bader_charge_in_r²SCAN_e": 1.62, "against": "the line of As_Si(+1) in the same crystal", "shift_eV": {"r²SCAN": -5.18, "HSE06": -5.16, "PBEsol": -4.89}, "agreement_between_methods": "The three methods agree on the sign. They span 0.29 eV, or 6% of their mean size.", "parts_in_r²SCAN_eV": {"initial_state": -5.21, "screening": 0.03}, "alignment_and_images_included_in_r²SCAN_eV": -1.37, "reference_sites_in_r²SCAN": [{"neighbours": "4 O at 1.68 Å", "Bader_charge_e": 2.83}]}, {"line": "S 2p", "atom": "S2", "which": "the defect's own S", "neighbours_in_r²SCAN": "1 Si at 2.08 Å and 1 As at 2.28 Å", "Bader_charge_in_r²SCAN_e": -1.06, "against": "the line of S_O(0) in the same crystal", "shift_eV": {"r²SCAN": -1.49, "HSE06": -1.5, "PBEsol": -1.47}, "agreement_between_methods": "The three methods agree on the sign. They span 0.03 eV, or 2% of their mean size.", "parts_in_r²SCAN_eV": {"initial_state": -1.07, "screening": -0.42}, "alignment_and_images_included_in_r²SCAN_eV": -0.7, "reference_sites_in_r²SCAN": [{"neighbours": "2 Si at 2.07 to 2.08 Å", "Bader_charge_e": -1.39}]}, {"line": "Si 2p", "atom": "Si6", "which": "the Si whose bonds the defect changes most, or one of several such, which is on or near a site of its own, 2.1 Å from the nearest part of the defect", "neighbours_in_r²SCAN": "3 O at 1.61 to 1.63 Å and 1 S at 2.08 Å", "Bader_charge_in_r²SCAN_e": 3.1, "against": "the line of Si in the perfect crystal", "shift_eV": {"r²SCAN": -1.43, "HSE06": -1.41, "PBEsol": -1.4}, "agreement_between_methods": "The three methods agree on the sign. They span 0.03 eV, or 2% of their mean size.", "parts_in_r²SCAN_eV": {"initial_state": -0.92, "screening": -0.51}, "alignment_and_images_included_in_r²SCAN_eV": -0.61, "reference_sites_in_r²SCAN": [{"neighbours": "4 O at 1.61 to 1.62 Å", "Bader_charge_e": 3.23}]}], "structure_in_r²SCAN": {"shape": "One As lies 0.68 Å from a 4-fold site of Si, with 3 O at 1.82 to 1.99 Å and 1 S at 2.28 Å. One S lies 0.55 Å from a 2-fold site of O, with 1 Si at 2.08 Å and 1 As at 2.28 Å. Those two atoms are 2.28 Å apart.", "largest_force_eV_per_Å": 0.03, "triplet_above_the_closed_shell_at_this_structure_and_k_point_eV": 3.8, "nearest_and_most_shifted_atoms": {"columns": "atom, x, y and z (Å from the defect's middle), Bader charge (e), and initial-state shift (eV; As 3d, O 1s, S 2p and Si 2p) from its own site in the perfect crystal, or for one of the defect's own atoms from its reference", "rows": ["As1 0.465 0.653 -0.808 +1.62 -5.21", "S2 -0.465 -0.653 0.808 -1.06 -1.07", "O3 0.286 -0.674 -2.045 -1.42 -1.37", "O4 -1.291 1.288 -1.249 -1.47 -2.29", "O5 2.166 -0.205 -0.235 -1.49 -2.47", "Si6 -2.407 -0.103 1.290 +3.10 -0.92", "O7 -3.023 -1.458 1.943 -1.62 -0.80", "O8 -2.414 1.063 2.425 -1.62 -0.80", "O9 0.284 -1.052 3.760 -1.62 -0.79", "Si10 -1.704 2.179 -2.480 +3.21 -1.39", "Si11 1.109 -2.001 -2.419 +3.22 -1.01", "O12 2.301 -1.674 2.019 -1.62 -0.96", "O13 2.735 0.958 -3.037 -1.62 -0.67", "O14 -3.427 0.357 0.134 -1.61 -0.93", "Si15 1.222 -2.185 3.101 +3.23 -0.73", "O16 0.279 -3.338 2.464 -1.62 -0.66", "Si17 2.805 -0.366 1.197 +3.21 -1.54", "O18 4.414 -0.440 0.890 -1.62 -0.96"]}, "references": {"As_Si(+1)": "One As lies on a 4-fold site of Si, with 4 O at 1.68 Å.", "S_O(0)": "One S lies 0.62 Å from a 2-fold site of O, with 2 Si at 2.07 to 2.08 Å."}, "primitive_cell_Å": ["4.9192 0.0000 0.0000", "-2.4596 4.2602 0.0000", "0.0000 0.0000 5.4160"], "supercell_matrix": [[-2, 1, 0], [-2, -3, 0], [2, 1, 2]], "nearest_image_Å": 13}, "run_times": ["r²SCAN relaxation in VASP, with core levels and a triplet's single point, 2 runs (144 atoms): 648 to 1,384 s each on 16 vCPUs (AMD EPYC).", "r²SCAN relaxation of the perfect cell in VASP, with core levels and Bader charges (144 atoms): 271 s on 16 vCPUs (Intel Xeon).", "r²SCAN relaxation in VASP, with core levels, a triplet's single point and Bader charges (144 atoms): 1,133 s on 16 vCPUs (AMD EPYC).", "r²SCAN single point in VASP, and its Bader charges in critic2, 4 runs (144 atoms): 183 to 283 s each on 16 vCPUs (AMD EPYC, Intel Xeon).", "r²SCAN single points without a core hole and with each, in VASP, from a semilocal warm-up, 5 runs (144 atoms): 248 to 611 s each on 16 vCPUs (AMD EPYC, Intel Xeon).", "HSE06 single point without a core hole, in VASP, from a semilocal warm-up, 4 runs (144 atoms): 596 to 709 s each on 16 vCPUs (AMD EPYC).", "HSE06 single point with a core hole, in VASP, from a semilocal warm-up, 7 runs (144 atoms): 463 to 1,068 s each on 16 vCPUs (AMD EPYC, Intel Xeon).", "PBEsol single points without a core hole and with each, in VASP, from a semilocal warm-up, 5 runs (144 atoms): 152 to 635 s each on 16 vCPUs (AMD EPYC).", "PBEsol single point without a core hole, in VASP, from a semilocal warm-up (144 atoms): 74 s on 16 vCPUs (Intel Xeon)."]}